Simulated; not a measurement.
{"formula": "Ca2TaWN5", "space_group": "Cmc2_1", "property": "lattice thermal conductivity", "of": {"temperature_K": 300}, "method": {"name": "the phonons' Boltzmann equation with three-phonon, four-phonon and isotope scattering, and wave-like tunnelling between branches, on forces from r²SCAN", "program": "The DFT code, phono3py 4.13 and FourPhonon 1.3, with our own scripts for the force constants", "known_error": "In our test of r²SCAN near 300 K on 44 crystals that are bonded in three dimensions, it lay typically 13% above single crystals' measured values and 50% above polycrystals', and one in ten was off by a factor of 2."}, "notes": ["The crystal is taken as perfectly ordered, and any mixing of its elements on one kind of site, as in a solid solution, would usually lower the conductivity, and greatly if their masses differ widely.", "The conductivity is a mean over directions, for the perfect lattice as it is at 0 K, whether or not that survives to this temperature.", "The force constants were fitted to the forces in 78 randomly displaced supercells, with Born charges found by perturbation theory with r²SCAN.", "The strongest bonds set the cubic forces' share, which says little of a loosely held atom.", "The carriers' medians are weighted by the heat that each mode carries, and that of the free path needn't be the product of the other two. These medians follow whichever modes still carry the heat, so more scattering can raise them.", "The carriers' speed along a direction is only its part that way, and the figures that name no direction are of the mean.", "Branches are counted from the lowest at each wavevector.", "The phonons' mesh has 390 wavevectors, and a listed mode's share of the heat is that of all its equivalent wavevectors together. The modes nearest Γ also stand for the longer waves that the mesh misses, so their shares, and those of the lowest frequencies, depend on the mesh.", "Tunnelling between branches is in the conductivity, and is left out of the shares of the heat and of the medians.", "Wavevectors q are in the reciprocal axes of the conventional cell.", "The values leave out spin–orbit coupling.", "The remaining notes are on the crystal's structure and ground state.", "The gap in r²SCAN is typically 20 to 30% too narrow, by our tests."], "caution": "Some of these results are doubtful; see the notes after them.", "values": {"conductivity_W_per_m_K": 4.1, "conductivity_by_axis_W_per_m_K": {"a": 8.1, "b": 1.6, "c": 2.6}, "isotopically_pure_conductivity_W_per_m_K": 4.1, "conductivity_in_100_nm_grains_W_per_m_K": 3.3, "conductivity_by_axis_within_one_100_nm_grain_W_per_m_K": {"a": 6.9, "b": 1.4, "c": 1.6}, "frequency_below_which_heat_is_carried_in_100_nm_grains_cm-1": {"50%": 89, "90%": 240}, "percent_of_heat_by_the_lowest_three_branches_in_100_nm_grains": 40, "lattice_thermal_diffusivity_mm2_per_s": 1.8, "isochoric_heat_capacity_MJ_per_m3_K": 2.32, "heat_carriers": {"median_free_path_nm": 11, "median_speed_km_per_s": 2.5, "median_lifetime_ps": 4.6, "percent_of_heat_capacity_that_carries_half_the_heat": 2.5}, "heat_carriers_along_the_best_direction": {"median_speed_km_per_s": 2.2, "median_lifetime_ps": 3.6, "percent_of_heat_capacity_that_carries_half_the_heat": 3.1}, "heat_carriers_along_the_worst_direction": {"median_speed_km_per_s": 1.4, "median_lifetime_ps": 4.7, "percent_of_heat_capacity_that_carries_half_the_heat": 1.0}, "frequency_below_which_heat_is_carried_cm-1": {"50%": 72, "90%": 205}, "percent_of_heat_by_frequency_cm-1": {"0 to 50": 34, "50 to 100": 29, "100 to 150": 19, "150 to 200": 7, "200 to 250": 4, "250 to 300": 2, "300 to 350": 1, "over 350": 5}, "percent_of_heat_by_branch": {"1": 18, "2": 18, "3": 14, "4": 6, "5": 6, "6": 4, "7 to 54": 34}, "modes_that_carry_the_most_heat": [{"branch": 3, "at": "q = (0, 0, 1/5)", "equivalent_wavevectors": 2, "frequency_cm-1": 25, "speed_km_per_s": 4.2, "lifetime_ps": 54, "percent_of_heat": 3.3}, {"branch": 2, "at": "q = (0, 0, 1/5)", "equivalent_wavevectors": 2, "frequency_cm-1": 19, "speed_km_per_s": 3.0, "lifetime_ps": 100, "percent_of_heat": 3.2}, {"branch": 1, "at": "q = (1/13, 0, 1/5)", "equivalent_wavevectors": 4, "frequency_cm-1": 27, "speed_km_per_s": 2.9, "lifetime_ps": 33, "percent_of_heat": 2.2}, {"branch": 2, "at": "q = (1/13, 0, 0)", "equivalent_wavevectors": 2, "frequency_cm-1": 28, "speed_km_per_s": 3.7, "lifetime_ps": 28, "percent_of_heat": 1.9}, {"branch": 2, "at": "q = (1/13, 0, 1/5)", "equivalent_wavevectors": 4, "frequency_cm-1": 33, "speed_km_per_s": 3.3, "lifetime_ps": 21, "percent_of_heat": 1.9}, {"branch": 1, "at": "q = (1/13, 0, 0)", "equivalent_wavevectors": 2, "frequency_cm-1": 21, "speed_km_per_s": 2.7, "lifetime_ps": 49, "percent_of_heat": 1.8}, {"branch": 3, "at": "q = (1/13, 0, 1/5)", "equivalent_wavevectors": 4, "frequency_cm-1": 51, "speed_km_per_s": 4.5, "lifetime_ps": 10, "percent_of_heat": 1.8}, {"branch": 1, "at": "q = (0, 0, 1/5)", "equivalent_wavevectors": 2, "frequency_cm-1": 14, "speed_km_per_s": 2.4, "lifetime_ps": 87, "percent_of_heat": 1.7}], "heat_capacity_weighted_anharmonic_linewidth_percent_of_frequency": 2.6, "cubic_forces_at_classical_thermal_displacements_percent_of_harmonic": 15, "four_phonon_percent_of_heat_carrying_phonons_scattering": 6, "tunnelling_percent_of_conductivity": 9}, "structure": {"cell": {"a": 3.286, "b": 13.36, "c": 10.987}, "sites": [["Ca", "4a", 0, 0.0917, 0], ["Ca", "4a", 0, 0.1481, 0.3468], ["Ta", "4a", 0, 0.2284, 0.6222], ["W", "4a", 0, 0.4517, 0.2266], ["N", "4a", 0, 0.0478, 0.6367], ["N", "4a", 0, 0.2754, 0.0108], ["N", "4a", 0, 0.3138, 0.2584], ["N", "4a", 0, 0.3655, 0.6622], ["N", "4a", 0, 0.4941, 0.8765]], "relaxed_in": "r²SCAN", "starting_structure": "a calculated one from the Alexandria database"}, "ground_state": {"method": "r²SCAN", "program": "dft", "energy_above_hull_meV_per_atom": 62, "magnetic_order": "none"}, "notes_on_the_results": {"notes": ["The conductivity would be 7% higher without four-phonon scattering, and 8% lower in the relaxation-time approximation.", "Our own correction for the longest sound waves, which phono3py's mesh samples poorly, gives 9% of the conductivity.", "The grains' walls are taken to scatter every phonon. The conductivity in grains includes 0.35 W/(m K) of tunnelling, which was calculated again with the walls' scattering added to the modes' widths. The values by axis within one grain include tunnelling.", "Tunnelling isn't calculated again for the mean values without four-phonon scattering and with one isotope of each element, but is held at 0.35 W/(m K).", "By the fitted force constants, the lowest optical mode at Γ is 52 cm⁻¹, moving the atoms mostly along a, with 67% of its kinetic energy on Ta and 17% on W; and the lowest mode of the waves that double the cell, at q = (0, 0, 1/2), is 35 cm⁻¹, moving the atoms mostly along a, with 45% of its kinetic energy on Ta, 30% on W, 13% on Ca and 12% on N. Under 40 cm⁻¹ the fit can be off by tens of cm⁻¹, and can hide a weak instability. A mode can be low because its atoms are heavy, so these shares needn't show which atom is held most loosely.", "The fitted force constants give no imaginary phonon.", "Its harmonic spectrum, by frozen waves, leaves it unsettled whether any mode is imaginary."]}, "run_times": {"this_property": ["Drawing of randomly displaced supercells: 2 s on 4 vCPUs (Intel Xeon).", "r²SCAN single point, 82 runs: from 6 s (54 atoms, 2×2×2 k-mesh) to 31 s (90 atoms, 12 k-points) on 16 vCPUs, summing to 23 min.", "r²SCAN DFPT permittivity and Born charges with their ground state (18 atoms, 80 k-points, further k-points of its own for the field's response): 31 s on 16 vCPUs (AMD EPYC).", "phono3py and FourPhonon, phonon Boltzmann transport with three-phonon scattering and randomly sampled four-phonon processes, after a fit of force constants to given forces (18 atoms, 390 three-phonon q-points): 3.9 min on 16 vCPUs (Intel Xeon).", "Together these used 7.2 vCPU-hours."]}}